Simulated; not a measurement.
{"formula": "FeRh5Pt2", "space_group": "I4/mmm", "property": "Bader charges", "method": {"name": "r²SCAN, with Bader's analysis of the density", "program": "our DFT code", "known_error": "In our tests on over 100 crystals, our DFT code's and VASP's mean charges of an element differed by 0.01 e in the median, and by about 0.3 e at most, in perchlorates, where our DFT code's match a calculation with all the electrons."}, "notes": ["Sites are numbered by element in the order of the structure's list, and are given only where an element's atoms differ by 0.05 e or more.", "A Bader charge is not an oxidation state: in a salt it's usually smaller, and in an alloy it also counts how the atoms share the space.", "Our own script averages the atoms' charges, and gives any maximum of the density on a bond between two like atoms of a non-metal or metalloid to those atoms.", "Electrons between the atoms, as in an electride, count as an atom's unless the density has a maximum there.", "The values leave out spin–orbit coupling.", "The remaining notes are on the crystal's structure and ground state.", "r²SCAN puts the magnetic metals Cr, Fe and Co too low in energy beside many of their compounds, so one that has been made can seem unstable, most of all where that element is among its competing phases.", "r²SCAN can give a metal moments that are too large, or that the real one lacks, and can choose the wrong order."], "values": {"mean_charges_e": {"Fe": 0.8, "Rh": -0.07, "Pt": -0.22}, "charges_of_unlike_sites_e": {"Rh1": -0.19, "Rh2": -0.04}, "mean_basin_volumes_Å3": {"Fe": 9.8, "Rh": 14.2, "Pt": 15.6}}, "structure": {"cell": {"a": 3.82, "c": 15.352}, "sites": [["Fe", "2a", 0, 0, 0], ["Rh", "2b", 0, 0, 0.5], ["Rh", "8g", 0, 0.5, 0.1201], ["Pt", "4e", 0, 0, 0.2517]], "relaxed_in": "r²SCAN", "starting_structure": "a calculated one from the Alexandria database"}, "ground_state": {"method": "r²SCAN", "program": "our DFT code", "energy_above_hull_meV_per_atom": 53, "magnetic_order": "antiferromagnetic"}, "run_times": {"this_property": ["Our DFT code, r²SCAN single point with Bader charges (16 atoms, 392 k-points, spin-polarised): 43 s on 16 vCPUs (AMD EPYC)."]}}